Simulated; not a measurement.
{"formula": "Sr2Au3Ga4Al", "space_group": "P-4m2", "property": "orbital make-up of the electronic states", "method": {"name": "r²SCAN, with Löwdin's projections of the states", "program": "our DFT code", "known_error": "In our tests on 61 crystals, our DFT code and VASP agreed within 0.05 eV on a centre and 1 point on a share nine times in ten, but another choice of orbitals often changes a share by 10 to 60% of itself, and typically moves a centre by 0.1 eV, or by 0.3 for an early metal's d and 0.7 for a metal's p."}, "notes": ["Our DFT code projects the states on free atoms' orbitals, made orthogonal by Löwdin's method, and our own script averages over energy, so counts and shares are approximate.", "A shell's centre is the mean energy of the middle 80% of its filled states, over all its element's atoms, and its marks are the means around their 10% and 90% points. Its count includes its share of the bonds, so a formally empty shell has one too.", "Energies are from the Fermi level, and states are counted down to −12 eV, or −17 for Ga 4s, Ga 4p and Al 3p. A shell may have gaps between its marks, so its centre is a mean and needn't be a level. Weight in a distant band can pull a mark far out, and the centre too.", "Densities of states are of both spins, and are converged to about 5%, except beside narrow peaks and in dips. Those at the Fermi level are averaged over about 0.1 eV, so beside a steep edge they take in its tail.", "The rest of the states lies in shells that aren't named, such as most elements' outer s, or in no orbital, as between the atoms. Most metals' empty p shells aren't projected on, so their neighbours' counts and shares take in part of that weight.", "The empty d shell of Sr is projected on for the shares, and not for the counts.", "The d shell of Sr is wide enough to take in part of the neighbours' states, so its weight at the Fermi level can be too high.", "These states are calculated without spin–orbit coupling, which would split Au 5d."], "values": {"filled_shells": {"Au 5d": {"electrons_per_atom": 9.6, "centre_eV": -5.14, "lower_mark_eV": -6.2, "upper_mark_eV": -3.8}, "Ga 4s": {"electrons_per_atom": 1.3, "centre_eV": -6.37, "lower_mark_eV": -9.2, "upper_mark_eV": -1.7}, "Ga 4p": {"electrons_per_atom": 2.5, "centre_eV": -2.93, "lower_mark_eV": -6.8, "upper_mark_eV": -0.4}, "Al 3p": {"electrons_per_atom": 2.3, "centre_eV": -3.49, "lower_mark_eV": -7.9, "upper_mark_eV": -0.7}}, "states_at_the_fermi_level_per_eV_per_atom": 0.39, "mean_states_per_eV_per_atom_in_ranges_from_the_fermi_level": {"−1.5 to 0 eV": 0.41, "−0.3 to 0 eV": 0.41, "0 to 0.3 eV": 0.36, "0 to 1.5 eV": 0.31}, "shares_at_the_fermi_level_percent": {"Ga 4p": 49, "Sr 4d": 23, "Au 5d": 8, "Al 3p": 6, "Ga 4s": 5, "the rest": 10}, "states_at_the_fermi_level_per_eV_per_atom_of_its_element": {"Sr 4d": 0.44, "Au 5d": 0.1, "Ga 4s": 0.046, "Ga 4p": 0.47, "Al 3p": 0.23}}, "structure": {"cell": {"a": 4.375, "c": 11.037}, "sites": [["Sr", "2g", 0, 0.5, 0.2515], ["Au", "1a", 0, 0, 0], ["Au", "2g", 0, 0.5, 0.6304], ["Ga", "1c", 0.5, 0.5, 0.5], ["Ga", "1d", 0, 0, 0.5], ["Ga", "2g", 0, 0.5, 0.8645], ["Al", "1b", 0.5, 0.5, 0]], "relaxed_in": "r²SCAN", "starting_structure": "a calculated one from the Alexandria database"}, "ground_state": {"method": "r²SCAN", "program": "our DFT code", "energy_above_hull_meV_per_atom": 29, "magnetic_order": "none"}, "notes_on_the_results": {"notes": ["Within 1.5 eV of the Fermi level the density of states, per eV and atom and averaged over about 0.1 eV, is highest (0.50) at −0.50 eV. Within 1.5 eV of the Fermi level it is lowest (0.26) at the upper end of that range."]}, "run_times": {"this_property": ["Our DFT code, r²SCAN single point with density of states, 2 runs (10 atoms, 256 k-points, 1,350-point k-mesh for the density of states): 31 to 32 s each on 16 vCPUs (AMD EPYC).", "Of these, the runs added for the analysis of the shells (methods run: r²SCAN) used 8.3 vCPU-minutes.", "Of these, the runs added for the analysis of the Fermi level (methods run: r²SCAN) used 8.5 vCPU-minutes.", "A calculation may also rest on runs that weren't added for it."]}}